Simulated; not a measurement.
{"formula": "Dy3SbO3", "space_group": "C2/m", "property": "orbital make-up of the electronic states", "method": {"name": "r²SCAN, with Löwdin's projections of the states", "program": "our DFT code", "known_error": "In our tests on 61 crystals, our DFT code and VASP agreed within 0.05 eV on a centre and 1 point on a share nine times in ten, but another choice of orbitals often changes a share by 10 to 60% of itself, and typically moves a centre by 0.1 eV, or by 0.3 for an early metal's d and 0.7 for a metal's p."}, "notes": ["Our DFT code projects the states on free atoms' orbitals, made orthogonal by Löwdin's method, and our own script averages over energy, so counts and shares are approximate.", "A shell's centre is the mean energy of the middle 80% of its filled states, over all its element's atoms, and its marks are the means around their 10% and 90% points. Its count includes its share of the bonds, so a formally empty shell has one too.", "What a shell has below the lowest energy that is counted, as in the 2s bands of N, O and F, is left out, so its count can be short.", "Energies are from the valence-band top, and states are counted down to −12 eV, or −17 for Sb 5s. A shell may have gaps between its marks, so its centre is a mean and needn't be a level. Weight in a distant band can pull a mark far out, and the centre too.", "The shares of the highest filled and the lowest empty state are means over any states that are degenerate with them. Those within 0.3 eV can differ, since a flatter band nearby can outweigh that state.", "The rest of the states lies in shells that aren't named, such as most elements' outer s, or in no orbital, as between the atoms. Most metals' empty p shells aren't projected on, so their neighbours' counts and shares take in part of that weight.", "The d shell of Dy is wide enough to take in part of the neighbours' states, so its weight in the filled states can be too high.", "These states are calculated without spin–orbit coupling, which would split Sb 5p.", "The remaining notes are on the crystal's structure and ground state.", "Dy is calculated as trivalent, with its 4f electrons held in the core, so their moment and levels are left out. Its PAW file is pslibrary's, regenerated with an added f projector that was set by agreement with VASP.", "The ground state's values with spin–orbit coupling are our DFT code's without it, plus the changes that VASP finds in r²SCAN, since our DFT code can't add it with our PAW files that hold 4f electrons in the core."], "structure": {"cell": {"a": 13.045, "b": 3.853, "c": 11.672, "beta": 118.55}, "sites": [["Dy", "4i", 0.1203, 0, 0.4414], ["Dy", "4i", 0.129, 0, 0.9001], ["Dy", "4i", 0.3442, 0, 0.7934], ["Sb", "4i", 0.3802, 0, 0.3189], ["O", "4i", 0.063, 0, 0.195], ["O", "4i", 0.3106, 0, 0.5908], ["O", "4i", 0.3376, 0, 0.9865]], "relaxed_in": "r²SCAN", "starting_structure": "a calculated one from the Materials Project"}, "values": {"filled_shells": {"Dy 5d": {"electrons_per_atom": 1.5, "centre_eV": -5.14, "lower_mark_eV": -7.5, "upper_mark_eV": -1.8}, "Sb 5s": {"electrons_per_atom": 1.5, "centre_eV": -9.53, "lower_mark_eV": -10.1, "upper_mark_eV": -7.2}, "Sb 5p": {"electrons_per_atom": 4.0, "centre_eV": -2.48, "lower_mark_eV": -4.3, "upper_mark_eV": -1.1}, "O 2p": {"electrons_per_atom": 4.9, "centre_eV": -5.61, "lower_mark_eV": -6.5, "upper_mark_eV": -4.4}}, "shares_within_0.3_eV_of_the_valence_band_top_percent": {"Sb 5p": 65, "Dy 5d": 27, "O 2p": 5, "the rest": 2}, "shares_within_0.3_eV_of_the_conduction_band_bottom_percent": {"Dy 5d": 76, "O 2p": 5, "Sb 5p": 1, "the rest": 18}, "shares_of_the_highest_filled_state_percent": {"Sb 5p": 65, "Dy 5d": 27, "O 2p": 6, "the rest": 1}, "shares_of_the_lowest_empty_state_percent": {"Dy 5d": 76, "O 2p": 6, "Sb 5p": 2, "the rest": 17}}, "ground_state": {"method": "r²SCAN", "program": "our DFT code", "energy_above_hull_meV_per_atom": 34, "magnetic_order_without_4f_moments": "none"}, "notes_on_the_results": {"notes": ["The remaining notes are on the crystal's structure and ground state.", "At its size, the gap in r²SCAN is typically 20 to 40% too narrow, by our tests, and can be under half the real one."]}, "run_times": {"this_property": ["Our DFT code, r²SCAN single point with density of states (14 atoms, 8×8×8 k-mesh, 15×15×15 k-mesh for the density of states): 1.8 min on 16 vCPUs (AMD EPYC)."]}}